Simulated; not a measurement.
{"series": "Capture at the levels of Ni_Zr in monoclinic ZrO₂", "what_changes": "the charge", "about": "These values are gathered from the members' own records, and the series may have further members that aren't given here. A pair of members is compared in the methods that have both. The methods disagree on it if two put it in opposite orders, each by more than any stated margin, and it's otherwise too close to tell if one is within that margin. Signs are counted likewise. A percentage is null where the mean size is within the margin. Agreement between methods doesn't show that they're right.", "quantities": [{"quantity": "the level above the valence band, in eV", "methods_and_checks": ["DFT, in supercells of 120 to 224 sites, with the screened hybrid HSE06, r²SCAN with 1/ε∞ of exact exchange (DD-r²SCAN), the middle-range hybrid HISS and plain r²SCAN. Each has its own band edges and its own curves, along the line between the two charges' minima. A small v is a vacancy. HSE06's levels passed their lab check, missing 55 measured ones, mostly in Si, Ge and GaN, by 0.13 eV on average (10% of the gap), while HISS's and r²SCAN's failed it. HSE06's differences within a host missed by 0.14 eV, nearly their own mean size, its only three in oxides were about 0.4 eV too shallow, and no gate oxide or silicon nitride was checked."], "members": [{"member": "(+1/0)", "note": "Its own record has further notes. The search for starts, in HSE06 or r²SCAN, met a state well under its own lowest Ni_Zr(+1), at this charge or another, in which the host had rearranged further or another defect had formed. That state wasn't taken as a start.", "HSE06": 0.69, "DD-r²SCAN": 0.87, "r²SCAN": 0.6}, {"member": "(0/-1)", "note": "Its own record has further notes.", "HSE06": 1.05, "DD-r²SCAN": 1.49, "r²SCAN": 0.35}, {"member": "(-1/-2)", "HSE06": 1.4, "DD-r²SCAN": 1.57, "HISS": 1.63, "r²SCAN": 1.18}, {"member": "(-2/-3)", "note": "Its own record has further notes. It's outside the gap in r²SCAN.", "HSE06": 5.13, "DD-r²SCAN": 5.9, "HISS": 5.82, "r²SCAN": 4.25}]}, {"quantity": "the mean of the two charges' relaxation energies, in eV", "methods_and_checks": ["DFT, in supercells of 120 to 224 sites, with the screened hybrid HSE06, r²SCAN with 1/ε∞ of exact exchange (DD-r²SCAN), the middle-range hybrid HISS and plain r²SCAN. Each has its own band edges and its own curves, along the line between the two charges' minima. A small v is a vacancy. These missed their lab check: 20 in HSE06, mostly in GaN, were too large by 0.17 eV on average (53% of their mean), as an offset and not a factor, though changes within a host were good to 28%."], "members": [{"member": "(+1/0)", "note": "Its own record has further notes.", "HSE06": 1.13, "DD-r²SCAN": 1.13, "HISS": 1.26, "r²SCAN": 0.89}, {"member": "(0/-1)", "note": "Its own record has further notes. HSE06's, DD-r²SCAN's and r²SCAN's rest on an extended curve. In DD-r²SCAN and r²SCAN Ni_Zr(-1) changes its electronic state on the way to the conduction band, probably as its remaining hole hops to the carrier's atom.", "HSE06": 1.29, "DD-r²SCAN": 1.38, "HISS": 1.49, "r²SCAN": 0.97}, {"member": "(-1/-2)", "HSE06": 1.16, "DD-r²SCAN": 1.12, "HISS": 1.29}, {"member": "(-2/-3)", "note": "Its own record has further notes. HSE06's, DD-r²SCAN's, HISS's and r²SCAN's rest on an extended curve.", "HSE06": 1.51, "DD-r²SCAN": 1.55, "HISS": 1.49}]}, {"quantity": "the classical barrier to capturing an electron, in eV, where the level is in the gap and the curves give one under 2.5", "methods_and_checks": ["DFT, in supercells of 120 to 224 sites, with the screened hybrid HSE06, r²SCAN with 1/ε∞ of exact exchange (DD-r²SCAN), the middle-range hybrid HISS and plain r²SCAN. Each has its own band edges and its own curves, along the line between the two charges' minima. A small v is a vacancy. These missed their lab check: half of 16 in HSE06 were 0.12 to 2.3 eV where the measured activation energy is under 0.09, so a high one doesn't show that the real capture is slow."], "members": [{"member": "(+1/0)", "note": "Its own record has further notes. HSE06's is over 2.5. r²SCAN's rests on an extended curve."}, {"member": "(0/-1)", "note": "Its own record has further notes. HSE06's, DD-r²SCAN's, HISS's and r²SCAN's rest on an extended curve. In DD-r²SCAN and r²SCAN Ni_Zr(-1) changes its electronic state on the way to the conduction band, probably as its remaining hole hops to the carrier's atom."}, {"member": "(-1/-2)"}, {"member": "(-2/-3)", "note": "Its own record has further notes."}]}, {"quantity": "the classical barrier to capturing a hole, in eV, where the level is in the gap and the curves give one under 2.5", "methods_and_checks": ["DFT, in supercells of 120 to 224 sites, with the screened hybrid HSE06, r²SCAN with 1/ε∞ of exact exchange (DD-r²SCAN), the middle-range hybrid HISS and plain r²SCAN. Each has its own band edges and its own curves, along the line between the two charges' minima. A small v is a vacancy. These missed their lab check: half of 16 in HSE06 were 0.12 to 2.3 eV where the measured activation energy is under 0.09, so a high one doesn't show that the real capture is slow."], "members": [{"member": "(+1/0)", "note": "Its own record has further notes. DD-r²SCAN's rests on an extended curve.", "HSE06": 0.04, "DD-r²SCAN": 0.01, "HISS": 0.03, "r²SCAN": 0.02}, {"member": "(0/-1)", "note": "Its own record has further notes. HSE06's, DD-r²SCAN's, HISS's and r²SCAN's rest on an extended curve.", "HSE06": 0.01, "DD-r²SCAN": 0.0, "HISS": 0.0, "r²SCAN": 0.08}, {"member": "(-1/-2)", "note": "HSE06's, DD-r²SCAN's and r²SCAN's rest on an extended curve.", "HSE06": 0.04, "HISS": 0.08, "r²SCAN": 0.03}, {"member": "(-2/-3)", "note": "Its own record has further notes. HSE06's is over 2.5."}]}]}